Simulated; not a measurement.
{"formula": "Cs2Li2BaI6", "space_group": "C2/m", "property": "relaxed structure and formation energy", "method": {"name": "r²SCAN+rVV10", "program": "our DFT code"}, "notes": ["The values with spin–orbit coupling rest on a further run, with no atom moved. All the others leave it out. In our tests on six compounds, our DFT code and VASP differed by 0.01 eV per atom on average in the coupling's effect on the formation energy.", "The hull is built from a list of measured and predicted phases of these elements, in the same method. Most of those were relaxed by a learned potential and then loosely by DFT, which in a few left the potential's cell as it was.", "A label such as I1 counts that element's sites, in the structure's order.", "The formation energy is relative to bcc Cs, bcc Li, bcc Ba and solid I₂.", "Our list of phases has no other structure of this formula, so none was compared.", "The gap of a halide in r²SCAN+rVV10 is typically 25 to 35% too narrow, by our tests.", "With spin–orbit coupling a gap in r²SCAN+rVV10 is usually too narrow, so it needn't be nearer the real one than the gap without."], "values": {"formation_energy_eV_per_atom": -1.642, "energy_above_hull_meV_per_atom": 88, "cohesive_energy_eV_per_atom": 3.07, "band_gap_eV": 4.26, "gap_is_direct": false, "least_direct_gap_eV": 4.3, "density_g_per_cm3": 3.72, "volume_Å3_per_atom": 47.88, "magnetic_order": "none", "formation_energy_with_spin_orbit_eV_per_atom": -1.627, "band_gap_with_spin_orbit_eV": 4.09, "least_direct_gap_with_spin_orbit_eV": 4.09, "dimensions_of_bonding": 3, "is_polar": false, "nearest_neighbours_Å": {"Li–I": 2.61, "Ba–I": 3.38, "Cs–I": 3.83}, "neighbours": {"Cs": "9 I (5 at 3.83 to 3.99 and 4 at 4.58 to 4.64 Å) [1 more I at 5.37 Å]", "Li": "3 I (1 at 2.61 and 2 at 2.63 Å) [LiI₃ trigonal plane]", "Ba": "6 I (2 at 3.38 and 4 at 3.41 Å) [BaI₆ octahedron, angles 79 to 101°]", "I1": "1 Li at 2.61 Å, 1 Ba at 3.38 Å and 3 Cs (1 at 3.83 and 2 at 4.58 Å)", "I2": "1 Li at 2.63 Å, 1 Ba at 3.41 Å and 3 Cs (1 at 3.83, 1 at 3.99 and 1 at 4.64 Å)"}, "shortest_distances_of_other_pairs_Å": {"Li–Li": 3.77}, "lowest_mixture_of_other_formulas": [{"formula": "Cs3Li2I5", "space_group": "C2/m", "share_of_atoms": 0.455, "formation_energy_eV_per_atom": -1.628, "structure_is_from": "the Materials Project"}, {"formula": "CsBa2I5", "space_group": "P2_1/c", "share_of_atoms": 0.364, "formation_energy_eV_per_atom": -2.039, "structure_is_by_analogy": true}, {"formula": "LiI", "space_group": "Fm-3m", "share_of_atoms": 0.182, "formation_energy_eV_per_atom": -1.365, "structure_is_from": "the Materials Project"}], "energy_above_that_mixture_meV_per_atom": 88}, "structure": {"cell": {"a": 14.897, "b": 8.669, "c": 9.155, "beta": 117.01}, "sites": [["Cs", "4i", 0.2178, 0, 0.6913], ["Li", "4i", 0.4484, 0, 0.2698], ["Ba", "2a", 0, 0, 0], ["I", "4i", 0.2519, 0, 0.1318], ["I", "8j", 0.0595, 0.2515, 0.3177]], "relaxed_in": "r²SCAN+rVV10", "before_relaxation": {"source": "a calculated one from the Alexandria database", "space_group": "C2/m", "cell": {"a": 14.84, "b": 8.971, "c": 9.716, "beta": 116.18}, "sites": [["Cs", "4i", 0.2074, 0, 0.6697], ["Li", "4i", 0.4499, 0, 0.2411], ["Ba", "2a", 0, 0, 0], ["I", "4i", 0.2512, 0, 0.091], ["I", "8j", 0.0586, 0.2497, 0.3026]]}}, "notes_on_the_results": {"notes": ["DFT reaches this structure both by itself and after a learned potential has taken the relaxation's first steps. No distortion of lower symmetry was looked for, except any that an order of spins or orbitals brings, so the crystal may be unstable against one.", "Through its 3 I, Li shares corners with 3 Ba. Through its 6 I, Ba shares corners with 6 Li. That count leaves out Cs.", "No moments survive from a start with parallel spins.", "The band gap is indirect, from the zone-boundary point k = (1, 0, 0) to Γ. The least direct gap lies at Γ. Here k is in the reciprocal axes of the conventional cell."], "on_the_method": {"known_error": "On compounds with a large volume per atom in our tests, it missed measured formation enthalpies by 0.06 eV per atom and volumes by 1.7% on average. Its competing phases and elements may have used any of our builds. Put on one zero, their energies agreed within 0.13 meV per atom in nine of ten, but about one magnetic run in fifty ended in another state."}}, "run_times": {"relaxation_and_ground_state": ["The learned potential PET-MAD, first guess at the structure, which DFT may not use (11 atoms): 21 s on 4 vCPUs (Intel Xeon).", "Our DFT code, r²SCAN+rVV10 single point, 3 runs (11 atoms): from 11 s (16 k-points) to 25 s (18 k-points, spin-polarised) on 4 vCPUs (Intel Xeon), summing to 59 s.", "Our DFT code, r²SCAN+rVV10 relaxation, 4 runs (11 atoms): from 8 s (16 k-points, 2 steps) to 13 s (84 k-points, 2 steps) on 16 vCPUs (Intel Xeon), summing to 45 s.", "Our DFT code, r²SCAN+rVV10 single point with band energies, 3 runs (11 atoms, 24 k-points): from 7 s (bands at 52 k-points) to 11 s (bands at 17 k-points) on 16 vCPUs, summing to 28 s.", "Our DFT code, r²SCAN+rVV10 single point with band energies (11 atoms, 24 k-points, bands at 11 k-points): 29 s on 4 vCPUs (Intel Xeon).", "Our DFT code, r²SCAN+rVV10+SOC single point with band energies, 2 runs (11 atoms, 16 k-points): 19 s (bands at 9 k-points) and 21 s (with a search for the band edges over many further k-points) on 16 vCPUs (Intel Xeon).", "Together these used 37 vCPU-minutes."]}}